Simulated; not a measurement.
{"formula": "C20H16N4O4", "space_group": "P-1", "property": "effective masses", "method": {"name": "r²SCAN+rVV10 without spin–orbit coupling or phonons, as the bare bands' conductivity masses, averaged over each edge's carriers at 300 K", "program": "The DFT code and BoltzTraP2 26.3.1"}, "notes": ["A carrier's mass is the harmonic mean over directions.", "The distance to the next band is the least at one k-point, among the states within 0.1 eV of the edge.", "Values are capped at 50 mₑ. A heavier mass is only rough, and the interpolation's noise can make it far too light.", "Coordinates of k are in the reciprocal axes of the conventional cell."], "caution": "Some of these results are doubtful; see the notes after them.", "values": {"electron_mass_mₑ": 6.8, "electron_masses_by_direction_mₑ": {"at 3° from a": 3.3, "at 11° from [1−1−1]": 9.3, "at 6° from [01−1]": 33}, "electron_density_of_states_mass_mₑ": 6.9, "effective_density_of_conduction_states_at_300_K_per_cm3": 4.5e+20, "conduction_bottom_at": "zone-boundary point k = (0, 0, 0.5)", "distance_to_the_next_conduction_band_eV": 0.0, "hole_mass_mₑ": 8.6, "hole_masses_by_direction_mₑ": {"at 14° from the normal to the ac plane": 3.4, "at 15° from c": 20, "at 27° from a": "over 50"}, "hole_density_of_states_mass_mₑ": 12, "effective_density_of_valence_states_at_300_K_per_cm3": 1.1e+21, "valence_top_at": "zone-boundary point k = (0.5, 0.5, 0.5)", "distance_to_the_next_valence_band_eV": 0.26}, "structure": {"cell": {"a": 3.72, "b": 8.952, "c": 12.06, "alpha": 87.01, "beta": 81.76, "gamma": 79.51}, "sites": [["C", "2i", 0.0189, 0.4177, 0.4031], ["C", "2i", 0.0796, 0.6457, 0.4912], ["C", "2i", 0.0964, 0.565, 0.395], ["C", "2i", 0.1753, 0.1966, 0.2827], ["C", "2i", 0.2763, 0.9985, 0.1521], ["C", "2i", 0.3776, 0.0964, 0.355], ["C", "2i", 0.3738, 0.6126, 0.9928], ["C", "2i", 0.4199, 0.478, 0.9244], ["C", "2i", 0.4775, 0.0501, 0.6769], ["C", "2i", 0.4719, 0.8972, 0.2201], ["H", "2i", 0.0164, 0.7912, 0.8773], ["H", "2i", 0.0904, 0.5886, 0.7608], ["H", "2i", 0.1544, 0.7577, 0.4839], ["H", "2i", 0.1814, 0.6128, 0.313], ["H", "2i", 0.2221, 0.9677, 0.0713], ["H", "2i", 0.3143, 0.1256, 0.6224], ["H", "2i", 0.4183, 0.2181, 0.8062], ["H", "2i", 0.4257, 0.1384, 0.433], ["O", "2i", 0.2188, 0.7481, 0.9818], ["O", "2i", 0.3204, 0.4545, 0.833], ["N", "2i", 0.0247, 0.3422, 0.3031], ["N", "2i", 0.1353, 0.1419, 0.1831]], "relaxed_in": "r²SCAN+rVV10", "starting_structure": "a measured one from the Crystallography Open Database"}, "ground_state": {"method": "r²SCAN+rVV10", "program": "dft", "energy_above_hull_meV_per_atom": 234, "magnetic_order": "none"}, "notes_on_the_results": {"notes": ["Holes, whose edge lies at the zone-boundary point k = (0.5, 0.5, 0.5): 3.39 mₑ at 14° from the normal to the ac plane, 19.9 at 15° from c and 350 at 27° from a, with a harmonic mean of 8.62. Their density-of-states mass, with all bands and valleys, is 12.1 mₑ. At the edge's own wavevector, the next band lies 0.35 eV lower. Among the states within 0.1 eV of the edge, that vertical distance falls to about 0.26 eV.", "HSE06 puts the valence top at zone-boundary point k = (0.5, 0.5, 0), so the holes' masses may differ from these.", "The remaining notes are on the crystal's structure and ground state.", "In our tests on crystals of molecules, so narrow a gap in r²SCAN+rVV10 was typically 25 to 40% narrower than HSE06's, which may itself be too narrow."], "on_the_method": {"known_error": "We have no test on crystals of molecules or on bands as narrow as its electrons' and holes', whose masses depend strongly on the functional, and whose real carriers often hop as small polarons."}}, "run_times": {"this_property": ["r²SCAN+rVV10 single point with band energies, 6 runs (44 atoms, 24 k-points): from 6 s (bands at 1 k-point) to 41 s (bands at 320 k-points) on 16 vCPUs (AMD EPYC), summing to 2.4 min.", "BoltzTraP2, band interpolation and Boltzmann transport (44 atoms, 4 bands, 430 irreducible k-points): 4 s on 4 vCPUs (Intel Xeon).", "Together these used 39 vCPU-minutes."]}}